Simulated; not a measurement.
{"formula": "V6O13", "space_group": "C2/m", "property": "relaxed structure and ground state", "method": {"name": "optB88-vdW", "program": "VASP 6.6.1", "in_general": "The crystal is relaxed with density functional theory in VASP, a plane-wave PAW code, using optB88-vdW, a nonlocal van der Waals functional, with spin. DFT starts from a learned potential's guess (PET-MAD or PET-OMat) where that lies near the starting structure, and from the starting structure too where the guess goes far. A few collinear magnetic orders are tried wherever a moment survives, and the relaxation keeps the starting symmetry unless such an order lowers it. All this is at 0 K, for perfectly ordered crystals, without zero-point energy, spin–orbit coupling or a Hubbard U. VASP gives the energies, forces and stresses, and our own optimiser moves the atoms and the cell, with the stress corrected for the finite cutoff.", "caveats": ["This functional's exchange is a GGA's, which makes a magnetic insulator's gap far too narrow, or closes it. In our test rev-vdW-DF2 gave NiCl₂ 1.0 eV, where HSE06 gave 4.2.", "The ground state's runs didn't search the filling of the open d or f shell, so a state of lower energy, perhaps with a gap, may have been missed."]}, "notes": ["This functional's exchange is a GGA's, which makes a magnetic insulator's gap far too narrow, or closes it. In our test rev-vdW-DF2 gave NiCl₂ 1.0 eV, where HSE06 gave 4.2."], "caution": "Some of these results are doubtful; see the notes after them.", "values": {"volume_Å3_per_atom": 11.52, "density_g_per_cm3": 3.9, "formation_energy_eV_per_atom": -2.594, "band_gap_eV": 0.0, "magnetic_order": "ferromagnetic", "net_spin_moment_μB_per_formula_unit": 3.98, "largest_atomic_spin_moment_μB": 0.72}, "structure": {"cell": {"a": 11.923, "b": 3.675, "c": 10.166, "beta": 100.73}, "sites": [["V", "4i", 0.0884, 0, 0.6369], ["V", "4i", 0.1467, 0, -0.0031], ["V", "4i", 0.2091, 0, 0.3622], ["O", "2a", 0, 0, 0], ["O", "4i", 0.0642, 0, 0.4085], ["O", "4i", 0.1136, 0, 0.8044], ["O", "4i", 0.1761, 0, 0.1974], ["O", "4i", 0.2535, 0, 0.595], ["O", "4i", 0.3199, 0, 0.9991], ["O", "4i", 0.379, 0, 0.3857]], "relaxed_in": "optB88-vdW", "starting_structure": "a measured one from the Crystallography Open Database", "before_relaxation": {"space_group": "C2/m", "cell": {"a": 11.922, "b": 3.68, "c": 10.138, "beta": 100.87}, "sites": [["V", "4i", 0.0874, 0, 0.6369], ["V", "4i", 0.1482, 0, 0.0004], ["V", "4i", 0.2132, 0, 0.3651], ["O", "2a", 0, 0, 0], ["O", "4i", 0.0626, 0, 0.4086], ["O", "4i", 0.114, 0, 0.8031], ["O", "4i", 0.1782, 0, 0.2006], ["O", "4i", 0.251, 0, 0.5923], ["O", "4i", 0.3212, 0, 0.9948], ["O", "4i", 0.3819, 0, 0.3878]]}}, "measured": ["Measured at an unlisted temperature: a = 11.922 Å, b = 3.680 Å, c = 10.138 Å and β = 100.87° (Dernier, Materials Research Bulletin 9, 955, 1974; COD 1542187). The relaxed volume is 0.2% larger. In the measured cell, the relaxed fractional coordinates put every atom within 0.06 Å of its measured place."], "notes_on_the_results": {"notes": ["Relaxed V₆O₁₃: space group C2/m, 19 atoms in the primitive cell, 11.52 Å³ per atom, 3.90 g/cm³", "Neighbours: V1 and V2 have 6 O at 1.67 to 2.29 Å [VO₆ octahedron, uneven bonds, angles 75 to 104°]. V3 has 6 O (1 at 1.65, 4 at 1.87 to 1.99 and 1 at 2.33 Å) [VO₆ octahedron, uneven bonds, angles 77 to 103°]. O1 has 2 V at 1.75 Å (180° apart). O2 has 3 V (1 at 1.79, 1 at 1.87 and 1 at 2.29 Å, the nearest two 151° apart). O3 and O4 have 2 V (1 at 1.65 to 1.67 and 1 at 1.92 to 2.00 Å) (176 to 179° apart). O5 has 4 V (2 at 1.92, 1 at 2.09 and 1 at 2.33 Å). O6 and O7 have 3 V at 1.88 to 2.06 Å. The shortest V–V distance is 3.03 Å.", "Formation energy: −2.594 eV per atom, from bcc V (space group Im-3m) and O₂ molecules.", "Magnetism: undecided, since the lowest states are too close to rank with confidence. One has opposed spins and no net moment, and the results here are for another, which is ferromagnetic, with a net moment of 3.98 μB per formula unit (μ₀M = 0.212 T). The pairs that O bridges at over 140° are V–O–V at 3.51 to 3.68 Å (146 to 180°). The moments within atomic spheres, whose radii are about 0.4 of each atom's shortest bond and so grow with it, are V1 0.39, V2 0.72, V3 0.46, O1 −0.11, O2 −0.05, O3 −0.05, O4 −0.06, O6 −0.05 μB.", "This is the lowest state found from 45 collinear starts. On the structure relaxed from parallel spins, rougher runs with fewer k-points give the states these energies in meV per V, by the share of pairs that are opposed: parallel, −14.3; none of V1–V3 at 3.04 Å, all of V1–V1 at 3.16 Å, none of V1–V2 at 3.58 Å and none of V2–V3 at 3.64 Å, −13.5; all of V1–V3 at 3.04 Å, none of V1–V1 at 3.16 Å, none of V1–V2 at 3.58 Å and none of V2–V3 at 3.64 Å, −13.4; parallel (0.3 μB on V), 0. With each relaxed and with the full k-points, the best other state lies 0.7 meV per V higher. The list leaves out further states, from −12.9 up.", "Band gap (optB88-vdW): none, so it is a metal. The density of states at the Fermi level, averaged over about 0.1 eV, is 0.36 per eV per atom. Its spin polarisation is 90%, in favour of the majority spin. It is on the verge of being a half-metal, and isn't counted as one: the minority spin has a gap of 1.96 eV, with the Fermi level within 0.05 eV of its upper edge."]}, "run_times": {"this_calculation": ["VASP, optB88-vdW single point, 63 runs: from 91 s (19 atoms, 24 k-points, spin-polarised, light settings) to 99 min (38 atoms, 144 k-points, spin-polarised) on 32 vCPUs, summing to 16 h.", "The learned potential PET-OMat, finite-difference Hessian to precondition DFT's relaxation, 9 runs: from 9 s to 20 s (both of those: 19 atoms) on 4 vCPUs, summing to 2.0 min.", "VASP, optB88-vdW relaxation, 13 runs (spin-polarised): from 12 min (19 atoms, 108 k-points, 5 steps) to 4.2 h (19 atoms, 288 k-points, 14 steps) on 32 vCPUs, summing to 19 h.", "VASP, optB88-vdW single point with band energies (19 atoms, 288 k-points, bands at 246 k-points, spin-polarised): 33 min on 32 vCPUs (Intel Xeon).", "Together these used 1120 vCPU-hours."]}}